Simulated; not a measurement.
{"formula": "Mg2MnWO6", "space_group": "P2_1/c", "property": "Bader charges", "method": {"name": "r²SCAN+U (U = 1.7 eV on Mn and 3 eV on W), with Bader's analysis of the density", "program": "our DFT code", "known_error": "In our tests on over 100 crystals, our DFT code's and VASP's mean charges of an element differed by 0.01 e in the median, and by about 0.3 e at most, in perchlorates, where our DFT code's match a calculation with all the electrons."}, "notes": ["A Bader charge is not an oxidation state: in a salt it's usually smaller, and in an alloy it also counts how the atoms share the space.", "Our own script averages the atoms' charges, and gives any maximum of the density on a bond between two like atoms of a non-metal or metalloid to those atoms.", "The values leave out spin–orbit coupling.", "The remaining notes are on the crystal's structure and ground state.", "In our tests on oxides of divalent Mn or Ni, the gap in r²SCAN with a U was mostly too narrow, by up to 1.8 eV.", "r²SCAN+U can choose the wrong magnetic order, or give one to a crystal that really has none."], "structure": {"cell": {"a": 5.166, "b": 5.327, "c": 9.33, "beta": 123.5}, "sites": [["Mg", "4e", 0.2251, 0.0409, 0.7254], ["Mn", "2a", 0, 0, 0], ["W", "2d", 0.5, 0, 0.5], ["O", "4e", 0.139, 0.1691, 0.4562], ["O", "4e", 0.2449, 0.7049, 0.4011], ["O", "4e", 0.4073, 0.1011, 0.2762]], "relaxed_in": "r²SCAN+U (U = 1.7 eV on Mn and 3 eV on W)", "starting_structure": "a calculated one from the Materials Project"}, "values": {"mean_charges_e": {"Mg": 1.77, "Mn": 1.57, "W": 3.21, "O": -1.39}, "mean_basin_volumes_Å3": {"Mg": 5.0, "Mn": 9.8, "W": 8.4, "O": 13.2}}, "ground_state": {"method": "r²SCAN+U", "program": "our DFT code", "energy_above_hull_meV_per_atom": 70, "magnetic_order": "antiferromagnetic"}, "notes_on_the_results": {"notes": ["The remaining notes are on the crystal's structure and ground state.", "Another structure of this formula, one from the Materials Project in space group R3, lies 53 meV per atom below the crystal."]}, "run_times": {"this_property": ["Our DFT code, r²SCAN+U single point with Bader charges (40 atoms, 96 k-points, spin-polarised): 61 s on 16 vCPUs (AMD EPYC)."]}}